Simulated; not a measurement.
{"formula": "K2Ag", "space_group": "P6/mmm", "property": "optical response and colour of a metal", "method": {"name": "r²SCAN", "program": "dft", "known_error": "In our tests on 21 metals, its reflectance near 633 nm missed the measured one by 4 percentage points in the median, but by 19 to 28 in copper, TiN and AuAl₂, and in an earlier test by 38 in VN."}, "notes": ["The spectrum is that of independent particles, without local fields or spin–orbit coupling. The free electrons' damping isn't calculated, but taken as 0.1 eV. The transitions between bands are smeared by 0.1 eV, and their lifetimes, which would smooth peaks and dips, are left out.", "A reflectance is a flat surface's at normal incidence, and the colour is that of its mirror reflection in daylight. They and ε are means over polarisations. The film is free-standing and has that mean ε, and the sunlight is AM1.5G. The sphere is far smaller than the wavelength, and a value for a range is a mean over photon energy. The dip is the lowest clear local minimum from 390 to 750 nm, and its place is only rough.", "r²SCAN puts the filled d bands of Ag too high, so any transitions from them begin too low, in a true metal by some tenths of an eV.", "The lowest plasmon is taken as the first energy at which ε₁ rises through zero with an ε₂ under 2, or under 5 if that zero is sharp. The strongest peak of energy loss can lie far higher."], "caution": "The crystal's structure or ground state is in some doubt; see the notes after the results.", "values": {"unscreened_plasma_energy_of_free_electrons_eV": 3.57, "least_unscreened_plasma_energy_over_polarisations_eV": 3.48, "polarisation_of_plasmon_and_onset": "along c", "lowest_plasmon_eV": 1.02, "interband_onset_eV": 1.15, "width_of_clear_window_above_plasmon_eV": 0.13, "reflectance_percent": {"450 nm": 53, "550 nm": 59, "633 nm": 54, "650 nm": 52}, "permittivity_at_633_nm": {"ε1": -5.2, "ε2": 10}, "dip_in_reflectance": {"wavelength_nm": 720, "reflectance_percent": 37}, "interband_ε2": {"0.5 eV": 4.8, "0.75 eV": 7.0, "1 eV": 14, "1.25 eV": 9.2, "1.5 eV": 8.6, "2 eV": 9.2, "3 eV": 2.3, "5 eV": 1.5}, "plasmonic_quality_−ε1/ε2_at_633_nm": 0.52, "colour_CIELAB": {"L*": 81, "a*": -3, "b*": 4, "C*": 5}, "sunlight_absorbed_by_an_opaque_piece_percent": 44, "daylight_through_a_10_nm_film_percent": 53, "width_of_hyperbolic_range_eV": 0.14, "absorption_of_a_small_sphere_in_water_um2_per_um3": {"400 to 700 nm": 62, "700 to 1350 nm": 15}, "mean_interband_ε2_from_800_to_2500_nm": 9.2}, "structure": {"cell": {"a": 5.864, "c": 3.819}, "sites": [["K", "2c", "1/3", "2/3", 0], ["Ag", "1b", 0, 0, 0.5]], "relaxed_in": "r²SCAN", "starting_structure": "a calculated one from the Materials Cloud three-dimensional crystals database, as copied in the data set Massive Atomic Diversity"}, "ground_state": {"method": "r²SCAN", "program": "dft", "energy_above_hull_meV_per_atom": 222, "magnetic_order": "none"}, "notes_on_the_results": {"notes": ["The free electrons' plasma energy is 3.57 eV (3.5 across c and 3.7 along c). The plasmon is given for light polarised along c, since no other principal axis has a lower one. With the transitions between bands, the lowest plasmon lies at 1.02 eV, where that polarisation's ε₁ rises through zero and ε₂, with the free electrons' part, is 1.3. By axis, the lowest plasmons are: 1.71 eV (a zero at 0.90 eV is too damped) across c and 1.02 eV along c.", "Up to 8 eV, the mean ε₂ of the transitions between bands has local peaks of 15 at 1.0 eV, 12 at 1.8 eV and 1.7 at 5.4 eV. For light polarised along c, the ε₂ of the transitions between bands first reaches 1 at 1.15 eV. It stays under 1 from the plasmon up to 1.15 eV, which is a clear window of 0.13 eV.", "At 633 nm, by axis, ε is −2.0 + 9.6i across c and −12 + 11i along c. Depending on the polarisation, it reflects 46% across c and 70% along c, a contrast of 24 points.", "Between 0.5 and 5 eV, a small sphere of it in water absorbs with its most prominent peak at 3.03 eV, where its cross-section for each volume is 122 μm² per μm³ and ε is −3.0 + 1.5i for the polarisation that absorbs most. The sphere's plasmon needs ε₁ near −3.5 and a small ε₂.", "From 1.24 eV to 1.38 eV the crystal is hyperbolic: ε₁ is negative for one polarisation and positive for another, and in both larger in size than ε₂. The loss matters least at 1.33 eV, where ε is −11 + 8.5i across c and 13 + 9.8i along c. Its lower end is set by the negative ε₁, and just beyond it ε is −13 + 13i across c. Its upper end is set by the positive ε₁, and just beyond it ε is 13 + 13i along c.", "The remaining notes are on the crystal's structure and ground state.", "Another structure of this formula, one from Alexandria in space group P-1, lies 184 meV per atom below the crystal."]}, "run_times": {"this_property": ["r²SCAN single point with independent-particle optics (3 atoms, 704 k-points, 51 bands, k·p interpolation between the k-points): 23 s on 4 vCPUs (AMD EPYC)."]}}